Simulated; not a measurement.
{"formula": "Li4MnFeO6", "space_group": "C2", "property": "band gap", "method": {"name": "HSE06, without phonons or spin–orbit coupling", "program": "dft", "known_error": "In our tests on 44 magnetic insulators of 3d metals, HSE06 missed the measured gap, mostly an edge of absorption, by 0.7 eV on average, and was usually too wide."}, "notes": ["Whether the gap is direct is judged in the zone of the magnetic cell, which is twice as large as the crystal's primitive cell and folds its bands.", "HSE06 can hold up moments and open a false gap in a compound that is really a metal, as many with one d electron or a mixed valence are.", "The remaining notes are on the crystal's structure and ground state.", "r²SCAN+U can choose the wrong magnetic order, or give one to a crystal that really has none."], "structure": {"cell": {"a": 4.91, "b": 8.67, "c": 4.98, "beta": 108.28}, "sites": [["Li", "2a", 0, 0, 0], ["Li", "2a", 0, 0.3187, 0], ["Li", "2a", 0, 0.65, 0], ["Li", "2b", 0, 0.1577, 0.5], ["Mn", "2b", 0, 0.4963, 0.5], ["Fe", "2b", 0, 0.829, 0.5], ["O", "4c", 0.2229, 0.653, 0.7288], ["O", "4c", 0.2372, 0.4822, 0.2676], ["O", "4c", 0.243, 0.8385, 0.2814]], "relaxed_in": "r²SCAN+U (U = 1.7 eV on Mn and 2.5 eV on Fe)", "starting_structure": "a calculated one from the Open Quantum Materials Database"}, "values": {"band_gap_eV": 1.69, "gap_type": "indirect", "least_direct_gap_eV": 1.91, "sizes_of_the_largest_moments_within_atomic_spheres_μB": {"Fe": 3.33, "Mn": 2.6}}, "ground_state": {"method": "r²SCAN+U", "program": "dft", "energy_above_hull_meV_per_atom": 10, "band_gap_eV": 0.57, "magnetic_order": "antiferromagnetic"}, "run_times": {"this_property": ["HSE06 single point with band energies (24 atoms, 45 k-points, bands at 7 k-points, spin-polarised): 72 s on 16 vCPUs (Intel Xeon)."]}}